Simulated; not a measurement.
{"formula": "CrRh2O6", "space_group": "P4_2/mnm", "property": "relaxed structure and formation energy", "method": {"name": "r²SCAN", "program": "dft", "known_error": "On oxides and halides in our tests, it missed measured formation enthalpies by 0.07 eV per atom and volumes by 1% on average. Its competing phases and elements may have used any of our builds. Put on one zero, their energies agreed within 0.13 meV per atom in nine of ten, but about one magnetic run in fifty ended in another state."}, "notes": ["A learned potential took the relaxation's first steps, and DFT finished it. No distortion of lower symmetry was looked for, except any that an order of spins or orbitals brings, so the crystal may be unstable against one.", "The hull is built from a list of measured and predicted phases of these elements, in the same method. Most of those were relaxed by a learned potential and then loosely by DFT, which in a few left the potential's cell as it was.", "In our tests the cohesive energies of 22 transition metals missed by 0.4 eV per atom on average, and a compound carries its elements' errors in proportion.", "The states at the Fermi level are averaged over about 0.1 eV.", "A label such as O1 counts that element's sites, in the structure's order.", "Our list of phases has no other structure of this formula, so none was compared.", "Without a U, r²SCAN can turn an insulating oxide or halide with moments into a metal.", "The calculation leaves out spin–orbit coupling, which is strong on Rh, and can change or remove the moments, and with them the order and any gap.", "r²SCAN can give a metal moments that are too large, or that the real one lacks, and can choose the wrong order."], "values": {"formation_energy_eV_per_atom": -1.367, "energy_above_hull_meV_per_atom": 0, "cohesive_energy_eV_per_atom": 4.86, "band_gap_eV": 0.0, "states_at_fermi_level_per_eV_per_atom": 0.24, "unenhanced_sommerfeld_coefficient_mJ_per_K2_per_mol_of_atoms": 0.56, "density_g_per_cm3": 6.48, "volume_Å3_per_atom": 10.07, "magnetic_order": "ferrimagnetic", "kind_of_order_is_decided_in_this_method": true, "net_moment_μB_per_formula_unit": 0.12, "dimensions_of_bonding": 3, "is_polar": false, "nearest_neighbours_Å": {"Cr–O": 1.89, "Rh–O": 1.94}, "neighbours": {"Cr": "6 O (2 at 1.89 and 4 at 1.91 Å) [CrO₆ octahedron, angles 79 to 101°]", "Rh": "6 O (2 at 1.94, 2 at 1.97 and 2 at 1.98 Å) [RhO₆ octahedron, angles 76 to 102°]", "O1": "1 Cr at 1.89 Å and 2 Rh at 1.98 Å", "O2": "1 Cr at 1.91 Å and 2 Rh at 1.94 and 1.97 Å"}, "shortest_distances_of_other_pairs_Å": {"Cr–Rh": 3.02, "Rh–Rh": 3.04}, "lowest_mixture_of_other_formulas": [{"formula": "RhO2", "space_group": "P4_2/mnm", "share_of_atoms": 0.667, "formation_energy_eV_per_atom": -0.956, "structure_is_from": "the Materials Project"}, {"formula": "CrO2", "space_group": "P4_2/mnm", "share_of_atoms": 0.333, "formation_energy_eV_per_atom": -2.185, "structure_is_from": "the Materials Project"}], "energy_above_that_mixture_meV_per_atom": -1}, "structure": {"cell": {"a": 4.468, "c": 9.085}, "sites": [["Cr", "2a", 0, 0, 0], ["Rh", "4e", 0, 0, 0.3324], ["O", "4f", 0.2996, 0.2996, 0], ["O", "8j", 0.3076, 0.3076, 0.3383]], "relaxed_in": "r²SCAN", "before_relaxation": {"source": "a guess, made by putting other elements into another crystal's structure, and relaxing or resizing it with learned potentials", "space_group": "P4_2/mnm", "cell": {"a": 4.464, "c": 9.081}, "sites": [["Cr", "2a", 0, 0, 0], ["Rh", "4e", 0, 0, 0.3325], ["O", "4f", 0.3005, 0.3005, 0], ["O", "8j", 0.3079, 0.3079, 0.3387]]}}, "notes_on_the_results": {"notes": ["Through its 6 O, Cr shares edges with 2 Rh, and corners with 8 Rh. Through its 6 O, Rh shares edges with 1 Cr and 1 Rh, and corners with 4 Cr and 4 Rh (Rh–O–Rh 127°).", "The formation energy is relative to antiferromagnetic bcc Cr, fcc Rh and O₂ molecules.", "The relaxed crystal is itself among the listed phases, one built by analogy with a form of Rh₂MoO₆.", "Its electrons could fill whole bands, but these overlap the next by at least 0.75 eV."]}, "run_times": {"relaxation_and_ground_state": ["The learned potential PET-OMat, first guess at the structure, which DFT may not use (18 atoms): 7 s on 4 vCPUs (Intel Xeon).", "r²SCAN single point, 4 runs (18 atoms, spin-polarised): from 40 s (75 k-points) to 2.9 min (128 k-points, light settings) on 4 vCPUs, summing to 7.0 min.", "r²SCAN relaxation, 3 runs (spin-polarised): from 16 s (18 atoms, 196 k-points, 6 steps) to 2.1 min (72 atoms, 48 k-points, 5 steps) on 16 vCPUs (AMD EPYC), summing to 2.7 min.", "r²SCAN single point, 11 runs (18 atoms, light settings): from 8 s (144 k-points) to 30 s (144 k-points, spin-polarised) on 4 vCPUs (AMD EPYC), summing to 3.5 min.", "r²SCAN single point, 13 runs (spin-polarised): from 13 s (36 atoms, 72 k-points, light settings) to 1.9 min (72 atoms, 128 k-points) on 16 vCPUs (AMD EPYC), summing to 5.4 min.", "r²SCAN single point with band energies, 4 runs (18 atoms, 512 k-points, spin-polarised): from 15 s (bands at 7 k-points) to 31 s (bands at 126 k-points) on 16 vCPUs (AMD EPYC), summing to 93 s.", "Together these used 3.3 vCPU-hours."]}}